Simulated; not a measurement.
{"formula": "Y2NbCo2", "space_group": "Immm", "property": "magnetic ordering temperature, exchange couplings and magnons", "method": {"name": "r²SCAN linear response, with a classical Monte Carlo", "program": "The DFT code and UppASD 6.0.2"}, "notes": ["The spins are turned slightly, with all the electrons free to relax, and the energy is mapped on E = −Σ J e·e over pairs of unit vectors, so a positive J favours parallel spins.", "The model leaves out anisotropy, which can hold a collinear order against a small gain.", "The Curie–Weiss temperature is much rougher than an ordering temperature, and can have the wrong sign where couplings compete.", "A coupling's neighbours are the number of such pairs that an atom of its first site has, on average.", "The remaining notes are on the crystal's structure and ground state.", "r²SCAN puts the magnetic metals Cr, Fe and Co too low in energy beside many of their compounds, so one that has been made can seem unstable, most of all where that element is among its competing phases.", "r²SCAN can give a metal moments that are too large, or that the real one lacks, and can choose the wrong order."], "caution": "Some of these results are doubtful; see the notes after them.", "values": {"neel_temperature_K": 140, "mean_field_temperature_K": 287, "curie_weiss_temperature_K": 75, "model_keeps_the_order": false, "magnon_bandwidth_meV": null, "mean_spins_by_hirshfeld_partitioning_μB": {"Co": 0.82}, "chief_couplings": [{"pair": "Co–Co", "distance_Å": 2.36, "neighbours": 1, "spins": "parallel", "J_meV": 32.7}, {"pair": "Co–Co", "distance_Å": 3.05, "neighbours": 1, "spins": "parallel", "J_meV": 10.5}, {"pair": "Co–Co", "distance_Å": 3.91, "neighbours": 2, "spins": "opposed", "J_meV": 0.29}, {"pair": "Co–Co", "distance_Å": 4.96, "neighbours": 2, "spins": "opposed", "J_meV": -14.2}, {"pair": "Co–Co", "distance_Å": 5.41, "neighbours": 2, "spins": "parallel", "J_meV": 5.2}, {"pair": "Co–Co", "distance_Å": 5.68, "neighbours": 8, "spins": "half opposed", "J_meV": 0.5}, {"pair": "Co–Co", "distance_Å": 7.11, "neighbours": 4, "spins": "half opposed", "J_meV": 1.2}, {"pair": "Co–Co", "distance_Å": 7.77, "neighbours": 1, "spins": "parallel", "J_meV": -4.7}]}, "structure": {"cell": {"a": 3.91, "b": 5.41, "c": 9.203}, "sites": [["Y", "4i", 0, 0, 0.2963], ["Nb", "2b", 0, 0.5, 0.5], ["Co", "4g", 0, 0.2822, 0]], "relaxed_in": "r²SCAN", "starting_structure": "a calculated one from the Alexandria database"}, "ground_state": {"method": "r²SCAN", "program": "dft", "energy_above_hull_meV_per_atom": 64, "magnetic_order": "antiferromagnetic"}, "notes_on_the_results": {"notes": ["With all its spins parallel, the crystal lies 10 meV per spin above this order in r²SCAN, which is far less than in the model. So its spins don't follow the model, and none of these values can be relied on.", "In this calculation it is a metal. The spins of Co are given the atoms' own moments, by Hirshfeld's partitioning, since the DFT code's figure for the moment that turns with each is much smaller, or of the other sign. The magnons depend on that choice, and are rough.", "All of one atom's couplings add up to: Co +72.0 meV. In such a sum each counts as positive where it favours this order. The model fades them out between 12 and 24 Å, and each sum is of the faded ones, though the chief couplings are given whole. Pairs that the crystal's symmetry relates have different couplings in this order, which no Heisenberg model on a rigid lattice would give. The couplings are therefore averaged, and then add up to: Co +73.9 meV. In the model, parallel spins lie 27 meV per spin above this order, with the structure held.", "Cooled in UppASD, the model ends in a spiral or canted state, 0.22 meV per spin below this order. That gain is 0.6% of the cooled state's energy. In that state the Co–Co pairs at 4.96 Å that are opposed in this order have a mean cosine of −0.90, and the Co–Co pairs at 12.12 Å that are opposed in this order have a mean cosine of −0.22. That is for the averaged couplings. With those that were calculated, a small turn lowers this order's energy.", "In a classical Monte Carlo (UppASD) the cooled state orders at 140 K, against 287 K in mean field. That state isn't the collinear order that was calculated, but is nearly level with it and has no net moment either, so its temperatures are taken for the crystal's. Moments this small change their size as they turn, which the model leaves out, so the temperatures may be wrong by a factor of two or more. Couplings that oppose this order cancel 33% of those that favour it. The Monte Carlo's figure is sensitive to errors in that share.", "The response is on a k-mesh of 486 points, with a smearing of 0.1 eV.", "A metal's distant couplings converge slowly. In our test on 142 metals of up to 16 atoms, by the force theorem, a k-mesh 1.5 times as fine, with the couplings faded out by 36 Å, changed the mean-field temperature by a median 1%. It changed those stiffnesses and magnon speeds that we would give as values by a median 3%, and one in ten by over 14%, and it reversed the order's stability against small turns in 9 of the metals."]}, "run_times": {"this_property": ["r²SCAN single point (10 atoms, 75 k-points, spin-polarised, light settings): 14 s on 4 vCPUs (AMD EPYC).", "r²SCAN single point with exchange couplings (10 atoms, 486 k-points, spin-polarised): 30 min on 16 vCPUs (Intel Xeon).", "UppASD, classical Heisenberg Monte Carlo temperature scan with the model's ground state (4 spins and 2,386 couplings per cell, supercells of some thousands of spins): 5.1 min on 4 vCPUs (AMD EPYC).", "Together these used 8.4 vCPU-hours."]}}